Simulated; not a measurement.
{"property": "formation energy and charge levels of a defect in a 2D semiconductor or insulator", "host": "monolayer MoTe₂ (2H)", "formula": "MoTe2", "defect": "Os on a site of Mo", "symbol": "Os_Mo", "series": ["Atoms on a site of Mo, in monolayer MoTe₂, with what is put in changing", "Monolayers with Os on the site of a cation, with the host changing"], "method": "Plane-wave PAW DFT in our DFT code, on a free-standing monolayer that repeats only in its plane, with no symmetry and no vibrations. r²SCAN+rVV10 made 73 rough relaxations in a cell of 36 sites at one k-point, from different sites, remade bonds, random moves and net spins, and from the lowest neutral shapes among 120 relaxations in the learned potential PET-MAD and in another. r²SCAN+rVV10 relaxed the lowest few at each charge in the main cell of 108 sites at Γ, and HSE06, which has no dispersion here, relaxed the lowest few of those, and each charge's shape at the next. r²SCAN+rVV10 also tried HSE06's lowest. rev-vdW-DF2 relaxed only r²SCAN+rVV10's lowest, or failing that HSE06's. Each of these three functionals has its own lattice, which is held. Forces were brought under 0.025 eV/Å. The charges from −2 to +2 were tried. The screened hybrid is a single point on HSE06's structure. It is r²SCAN with a share of exact exchange that follows the sheet's calculated screening, from 5% at short range to 100% at long range. Spin–orbit coupling is only in the values that name it, which are single points with any moment along the normal. Each listed charge's lowest state in the main cell was tested by our DFT code's search for lower electronic states. A charged cell is corrected to a lone defect by our own form of the dielectric-slab correction (after Komsa and others, Phys. Rev. X 4, 031044), with r²SCAN+rVV10's static polarisabilities and the far atoms' potentials. The large cell has 243 sites.", "lab_check_and_known_error": "This kind missed its lab check for levels, sites and ionisation energies, and passed it for the type of doping. The levels were measured by tunnelling in Mo and W dichalcogenides on substrates, while these sheets are free, and are themselves uncertain by 0.1 to 0.35 eV. With spin–orbit shifts added, HSE06's one-electron levels missed 21 measured depths by 0.30 eV on average (14% of the gap, against a mark of 10%), mostly by being shallower, and ordered 87% of clearly different pairs rightly. Its charge transition levels missed 12 by 0.29 eV (15%), the screened hybrid's by 0.27 (14%), and both ordered only 55% rightly. HSE06 had the measured type of doping in 24 of 26 cases, and the site, shape or spin in 10 of 14, some of them measured on thicker crystals, and two hosts' ionisation energies missed by 3% on average. Before doubtful measurements were set aside those were 25 of 29, 10 of 15 and, for three hosts, 6%. No formation energy was checked against a measurement. In r²SCAN+rVV10, and mostly in Mo and W dichalcogenides, a cell about twice as large moved formation energies and levels by 0.02 eV on average (under 1% of the mean energy or gap), though a shallow carrier's can move by 0.2. In that functional VASP repeated 49 formation energies to 0.02 eV on average (0.7% of their mean size), and 99 levels to under 0.01 eV (0.3% of the gap). In 59 cases from across this kind, a search with three times the starts found an HSE06 state that was over 0.1 eV lower (4% of a typical gap) at 10 of 195 charges, by up to 0.85 eV, though at none in a Mo or W dichalcogenide.", "definitions": "A defect counts as named while its guests stay near their sites and no other atom leaves its own by most of a bond. Other defects of the same atoms, such as swaps, weren't searched in full. Charge transition levels are thermodynamic, between the lowest shapes and spins found at each charge, and include the weakly screened energy of charging a sheet in vacuum. Of the band gaps, only the screened hybrid's and G₀W₀'s have that energy too, so a level just beyond another method's edge (a negative depth) can be inside a free sheet's gap. The screened hybrid's depths can be a few tenths of an eV too large, as its gap is mostly wider than G₀W₀'s and lacks spin–orbit coupling. A substrate or a dielectric would narrow the gap, and make donors and acceptors shallower. A carrier spreads over the cell if its mean weight on the outer half of the atoms is over 60% of that on all. A charge that is only such a carrier isn't counted, and a method that doesn't hold a charge has no value for its levels. A defect that is positive at mid-gap acts as a donor, and one that is negative as an acceptor, while a neutral one may still be a deep trap. There two charges are given where a level lies within 0.1 eV, and a neutral defect's spread carrier counts as given up. The screening length is 2π times the in-plane polarisability. One-electron levels are Kohn–Sham eigenvalues above that method's valence band, aligned by the far atoms with no charge correction. They're among the ten bands on either side of the last filled one, less those that spread over the cell. Without spin or spin–orbit coupling each holds two electrons. HSE06's solid reservoirs have r²SCAN+rVV10's cells, which are scaled to its own minimum unless they hold layers, chains or molecules. In a limit that is rich in one of the host's elements, the monolayer sets the other's, and no further compound is considered. A method in which the monolayer is unstable against its elements has no such limits. Heights count from the bent sheet, and nearest atoms are in Å from the defect's middle, with z along the normal. Moments are Hirshfeld's. A small v is a vacancy.", "notes": ["HSE06 suits metals poorly, so its formation energies that rest on metallic Os are less sure, though the levels don't rest on that. In HSE06, r²SCAN+rVV10 and rev-vdW-DF2 that metal has a cohesion of about 7.5, 8.6 and 8.7 eV an atom.", "Os_Mo(0) has opposed moments in HSE06, which favours them, so it may be a broken-symmetry stand-in for the true spin state. Its largest moment is 0.8 μB there, and 0.0 in r²SCAN+rVV10, where a search found a state only 2 meV lower, probably with moments.", "Os_Mo(-1) has opposed moments in HSE06, which favours them, so it may be a broken-symmetry stand-in for the true spin state. Its largest moment is 0.9 μB there, and 0.8 in r²SCAN+rVV10.", "In r²SCAN+rVV10 the level to the charge -2 lies well inside the conduction band, and isn't listed.", "In the screened hybrid the charge +2 is stable over less than 0.15 eV, which is within the method's error."], "host_values": {"lattice_constants_Å": {"HSE06": [3.512], "r²SCAN+rVV10": [3.54], "rev-vdW-DF2": [3.538]}, "bonds_in_HSE06_Å": {"Mo–Te": [2.7]}, "band_gap_eV": {"HSE06": 1.57, "screened hybrid": 1.9, "r²SCAN+rVV10": 1.17, "rev-vdW-DF2": 1.11, "r²SCAN+rVV10 with spin–orbit coupling": 1.04, "G₀W₀ from r²SCAN, on HSE06's structure": 1.67}, "valence_band_from_the_vacuum_eV": {"HSE06": -5.22, "screened hybrid": -5.4, "r²SCAN+rVV10": -5.08, "rev-vdW-DF2": -5.08, "r²SCAN+rVV10 with spin–orbit coupling": -4.95}, "static_screening_length_in_r²SCAN+rVV10_Å": 67.6, "carriers_trapped_by_the_perfect_sheet": {"about": "In the same cells and methods, the sheet with no defect was searched for a pair of holes or of electrons that traps itself, from joined atoms and broken bonds, and in HSE06 for a single carrier, from a few distortions. A positive depth means that they are lower trapped than in the band, and a negative one that the state is metastable. No barrier to trapping was calculated, and none of this was checked against a measurement.", "states": [{"carriers": "an electron", "structure_in_HSE06": "No bond is made or broken. The largest moment is 0.78 μB, on Mo.", "transition": "(0/-1)", "below_the_conduction_band_eV": {"HSE06": -0.06, "screened hybrid": 0.02}}, {"carriers": "two electrons", "structure_in_HSE06": "No bond is made or broken. The largest moment is 0.80 μB, on Mo.", "transition": "(0/-2)", "below_the_conduction_band_eV": {"HSE06": -0.33, "screened hybrid": -0.24}}]}, "formation_energy_eV_per_formula_unit": {"HSE06": -1.0, "r²SCAN+rVV10": -0.66, "rev-vdW-DF2": -0.53}}, "formation_energy_when_neutral_eV": {"from hcp Os and bcc Mo": {"HSE06": 1.66, "r²SCAN+rVV10": 1.93, "rev-vdW-DF2": 1.87, "r²SCAN+rVV10 in the large cell": 1.93}, "on the two limits": "They are lower bounds, since a guest's own compounds with the host's elements may form first, which can raise them by several eV.", "Mo-rich, with Os from hcp Os": {"HSE06": 1.66, "r²SCAN+rVV10": 1.93, "rev-vdW-DF2": 1.87}, "Te-rich, with Os from hcp Os": {"HSE06": 0.66, "r²SCAN+rVV10": 1.26, "rev-vdW-DF2": 1.34}}, "charge_with_the_Fermi_level_at_mid_gap": {"HSE06": "0", "screened hybrid": "0", "r²SCAN+rVV10": "0", "rev-vdW-DF2": "0"}, "charges_stable_within_the_gap": {"HSE06": [1, 0, -1], "screened hybrid": [2, 1, 0, -1]}, "charge_transition_levels": [{"transition": "(+2/+1)", "from_the_vacuum_eV": {"HSE06": -5.36, "screened hybrid": -5.29, "r²SCAN+rVV10": -5.33, "rev-vdW-DF2": -5.28, "r²SCAN+rVV10 with spin–orbit coupling": -5.31, "r²SCAN+rVV10 in the large cell": -5.33}, "above_the_valence_band_eV": {"HSE06": -0.14, "screened hybrid": 0.11, "r²SCAN+rVV10": -0.25, "rev-vdW-DF2": -0.2, "r²SCAN+rVV10 with spin–orbit coupling": -0.37, "r²SCAN+rVV10 in the large cell": -0.26}, "below_the_conduction_band_eV": {"HSE06": 1.71, "screened hybrid": 1.79, "r²SCAN+rVV10": 1.42, "rev-vdW-DF2": 1.31, "r²SCAN+rVV10 with spin–orbit coupling": 1.4, "r²SCAN+rVV10 in the large cell": 1.43}}, {"transition": "(+1/0)", "from_the_vacuum_eV": {"HSE06": -4.74, "screened hybrid": -4.65, "r²SCAN+rVV10": -4.68, "rev-vdW-DF2": -4.77, "r²SCAN+rVV10 with spin–orbit coupling": -4.67, "r²SCAN+rVV10 in the large cell": -4.67}, "above_the_valence_band_eV": {"HSE06": 0.47, "screened hybrid": 0.75, "r²SCAN+rVV10": 0.4, "rev-vdW-DF2": 0.31, "r²SCAN+rVV10 with spin–orbit coupling": 0.28, "r²SCAN+rVV10 in the large cell": 0.4}, "below_the_conduction_band_eV": {"HSE06": 1.1, "screened hybrid": 1.15, "r²SCAN+rVV10": 0.78, "rev-vdW-DF2": 0.8, "r²SCAN+rVV10 with spin–orbit coupling": 0.76, "r²SCAN+rVV10 in the large cell": 0.77}}, {"transition": "(0/-1)", "from_the_vacuum_eV": {"HSE06": -3.94, "screened hybrid": -3.88, "r²SCAN+rVV10": -3.94, "rev-vdW-DF2": -3.88, "r²SCAN+rVV10 with spin–orbit coupling": -3.93, "r²SCAN+rVV10 in the large cell": -3.94}, "above_the_valence_band_eV": {"HSE06": 1.28, "screened hybrid": 1.52, "r²SCAN+rVV10": 1.13, "rev-vdW-DF2": 1.2, "r²SCAN+rVV10 with spin–orbit coupling": 1.01, "r²SCAN+rVV10 in the large cell": 1.13}, "below_the_conduction_band_eV": {"HSE06": 0.29, "screened hybrid": 0.39, "r²SCAN+rVV10": 0.04, "rev-vdW-DF2": -0.09, "r²SCAN+rVV10 with spin–orbit coupling": 0.02, "r²SCAN+rVV10 in the large cell": 0.04}}], "agreement_of_the_methods": "HSE06, r²SCAN+rVV10 and rev-vdW-DF2 agree on the sign of the formation energy from the elements, and span 0.27 eV, or 14% of the largest. HSE06, screened hybrid, r²SCAN+rVV10 and rev-vdW-DF2 agree on its charge at mid-gap. From the vacuum, the 4 functionals' (+2/+1) levels span 0.08 eV, or 5% of HSE06's gap. From the vacuum, the 4 functionals' (+1/0) levels span 0.12 eV, or 8% of HSE06's gap. From the vacuum, the 4 functionals' (0/-1) levels span 0.06 eV, or 4% of HSE06's gap.", "states": [{"charge": 2, "method": "HSE06", "net_spin_μB": 0, "structure": "One Os lies on a site of Mo, with 6 Te at 2.67 Å and 6 Mo at 3.51 Å.", "Bader_charges_e": ["Os -0.34"], "one_electron_levels_in_the_gap_eV": {"HSE06": ["1.03: empty, 61% on Mo, 21% on Te, 18% on Os", "1.33 (×2): empty, 45% on Mo, 36% on Te, 20% on Os"], "r²SCAN+rVV10 with spin–orbit coupling": ["0.53 (×2): empty", "0.76 (×2): empty", "0.87 (×2): empty"]}, "charge_correction_eV": 2.57, "nearest_atoms": ["Os 0.00 0.00 0.00", "Te -1.73 -1.00 1.76", "Te 0.00 2.01 1.76", "Te 0.00 2.01 -1.76", "Te 1.74 -1.00 1.76", "Te -1.73 -1.00 -1.76", "Te 1.74 -1.00 -1.76", "Mo -3.50 0.02 0.00", "Mo -1.74 -3.04 0.00", "Mo 3.51 0.02 0.00", "Mo 1.77 3.03 0.00", "Mo -1.77 3.04 0.00", "Mo 1.75 -3.05 0.00"]}, {"charge": 1, "method": "HSE06", "net_spin_μB": 1, "structure": "One Os lies 0.24 Å sideways from a site of Mo, with 6 Te at 2.61 (×2) and 2.69 (×4) Å and 4 Mo at 3.29 (×2) and 3.53 (×2) Å.", "largest_moments_μB": ["Mo 0.48", "Mo 0.48", "Os 0.19", "Mo 0.17", "Mo -0.13", "Mo -0.13", "Mo -0.06"], "Bader_charges_e": ["Os -0.31"], "one_electron_levels_in_the_gap_eV": {"HSE06": ["0.09: up, filled, 58% on Mo, 29% on Te, 13% on Os", "1.35: up, empty, 56% on Mo, 27% on Te, 17% on Os", "1.41: up, empty, 70% on Mo, 26% on Te", "1.20: down, empty, 65% on Mo, 23% on Te, 13% on Os", "1.39: down, empty, 51% on Mo, 30% on Te, 19% on Os"], "r²SCAN+rVV10 with spin–orbit coupling": ["0.12: filled", "0.71: empty", "0.82: empty", "0.87: empty", "0.93: empty"]}, "charge_correction_eV": 0.65, "nearest_atoms": ["Os 0.00 0.00 0.00", "Te 1.93 -0.83 -1.68", "Te 0.25 2.08 1.68", "Te 0.25 2.08 -1.68", "Te 1.93 -0.83 1.68", "Te -1.61 -0.93 -1.83", "Te -1.61 -0.93 1.83", "Mo -1.56 -2.90 0.00", "Mo -3.29 0.10 0.00", "Mo -1.58 3.16 0.00", "Mo 1.95 -2.94 0.00", "Mo 2.07 3.23 0.00", "Mo 3.83 0.18 0.00"]}, {"charge": 0, "method": "HSE06", "net_spin_μB": 0, "structure": "One Os lies 0.33 Å sideways from a site of Mo, with 6 Te at 2.59 (×2) and 2.70 (×4) Å and 4 Mo at 3.22 (×2) and 3.54 (×2) Å.", "largest_moments_μB": ["Mo 0.75", "Mo -0.75", "Mo -0.06", "Mo 0.06"], "Bader_charges_e": ["Os -0.30"], "one_electron_levels_in_the_gap_eV": {"HSE06": ["0.28: up, filled, 60% on Mo, 31% on Te, 9% on Os", "1.44: up, empty, 59% on Mo, 25% on Te, 16% on Os", "0.28: down, filled, 60% on Mo, 31% on Te, 9% on Os", "1.44: down, empty, 59% on Mo, 25% on Te, 16% on Os"], "r²SCAN+rVV10 with spin–orbit coupling": ["0.35 (×2): filled", "0.92 (×2): empty"]}, "nearest_atoms": ["Os 0.00 0.00 0.00", "Te 2.00 -0.75 -1.65", "Te 0.35 2.11 -1.65", "Te 2.00 -0.75 1.65", "Te 0.35 2.11 1.65", "Te -1.56 -0.90 1.86", "Te -1.56 -0.90 -1.85", "Mo -1.50 -2.85 0.00", "Mo -3.22 0.13 0.00", "Mo -1.50 3.20 0.00", "Mo 2.02 -2.90 0.00", "Mo 3.98 0.17 0.00", "Mo 2.14 3.37 0.00"], "next_states_found": [{"higher_by_eV": {"HSE06": 0.23}, "net_spin_μB": 2, "structure": "One Os lies 0.28 Å sideways from a site of Mo, with 6 Te at 2.62 (×2), 2.66 (×2) and 2.70 (×2) Å and 3 Mo at 3.25, 3.36 and 3.45 Å."}, {"higher_by_eV": {"HSE06": 0.24}, "net_spin_μB": 0, "structure": "One Os lies 0.28 Å sideways from a site of Mo, with 6 Te at 2.62 (×2), 2.66 (×2) and 2.71 (×2) Å and 3 Mo at 3.25, 3.37 and 3.44 Å. Its moments are opposed (a broken-symmetry state), so this isn't a true gap between multiplets."}]}, {"charge": -1, "method": "HSE06", "net_spin_μB": 1, "structure": "One Os lies 0.39 Å sideways from a site of Mo, with 6 Te at 2.59 (×2), 2.68 (×2) and 2.72 (×2) Å and 3 Mo at 3.16, 3.24 and 3.46 Å.", "largest_moments_μB": ["Mo 0.91", "Mo -0.79", "Mo 0.74", "Os 0.17", "Mo -0.08", "Mo 0.06"], "Bader_charges_e": ["Os -0.29"], "one_electron_levels_in_the_gap_eV": {"HSE06": ["0.31: up, filled, 61% on Mo, 30% on Te, 9% on Os", "0.45: up, filled, 56% on Mo, 30% on Te, 14% on Os", "0.33: down, filled, 57% on Mo, 31% on Te, 13% on Os"], "r²SCAN+rVV10 with spin–orbit coupling": ["0.37 (×2): filled", "0.50: filled"]}, "charge_correction_eV": 0.64, "nearest_atoms": ["Os 0.00 0.00 0.00", "Te 0.27 2.19 1.60", "Te 0.27 2.19 -1.60", "Te 2.00 -0.67 1.66", "Te 2.00 -0.67 -1.66", "Te -1.58 -0.83 1.87", "Te -1.58 -0.83 -1.87", "Mo -1.49 -2.78 0.00", "Mo -3.24 0.13 0.00", "Mo 2.02 -2.81 0.00", "Mo 2.10 3.47 0.00", "Mo 3.97 0.27 0.00", "Mo -1.51 3.53 0.00"], "next_states_found": [{"higher_by_eV": {"HSE06": 0.08}, "net_spin_μB": 3, "structure": "One Os lies 0.34 Å sideways from a site of Mo, with 6 Te at 2.59 (×2), 2.68 (×2) and 2.72 (×2) Å and 3 Mo at 3.19, 3.28 and 3.48 Å."}, {"higher_by_eV": {"HSE06": 0.09}, "net_spin_μB": 1, "structure": "One Os lies 0.34 Å sideways from a site of Mo, with 6 Te at 2.59 (×2), 2.68 (×2) and 2.72 (×2) Å and 3 Mo at 3.19, 3.28 and 3.46 Å. Its moments are opposed (a broken-symmetry state), so this isn't a true gap between multiplets."}]}], "lowest_neutral_shapes_of_the_search": [{"method": "r²SCAN+rVV10, roughly, in the small cell", "above_the_lowest_eV": 0.0, "net_spin_μB": 0, "structure": "One Os lies 0.36 Å sideways from a site of Mo, with 6 Te at 2.60 (×2) and 2.71 (×4) Å and 4 Mo at 3.24 (×2) and 3.56 (×2) Å."}, {"method": "r²SCAN+rVV10, roughly, in the small cell", "above_the_lowest_eV": 1.83, "net_spin_μB": 0, "structure": "One Os lies 0.45 Å along the normal and 1.20 Å sideways from a site of Mo, with 6 Te at 2.62 (×2), 2.67 (×2), 2.86 and 2.94 Å and 2 Mo at 2.77 and 2.80 Å. From it, that site's other neighbours are 1 Te at 4.24 Å."}], "run_times": ["r²SCAN+rVV10 single point in our DFT code (36 atoms): 14 s on 4 vCPUs (AMD EPYC).", "r²SCAN+rVV10 rough relaxations of the search, up to eight in turn, in our DFT code, 14 runs (36 atoms): 78 to 1,904 s each on 4 vCPUs (AMD EPYC, Intel Xeon).", "relaxations with a learned potential, and not DFT (36 atoms): 4 s on one shared H100.", "relaxations with the learned potential PET-MAD, and not DFT (36 atoms): 70 s on 16 vCPUs (AMD EPYC).", "r²SCAN+rVV10 single point in our DFT code, 6 runs (108 atoms): 46 to 509 s each on 16 vCPUs (AMD EPYC, Intel Xeon).", "r²SCAN+rVV10 relaxation in our DFT code, 11 runs (108 atoms): 101 to 598 s each on 16 vCPUs (AMD EPYC, Intel Xeon).", "HSE06 single point in our DFT code (108 atoms): 14 s on one H100.", "HSE06 relaxation in our DFT code, 14 runs (108 atoms): 13 to 47 s each on one H100.", "HSE06 search for a lower electronic state in our DFT code, 4 runs (108 atoms): 56 to 119 s each on one H100.", "r²SCAN+rVV10 search for a lower electronic state in our DFT code, in which at least one calculation stopped for want of memory, 2 runs (108 atoms): 636 to 808 s each on 16 vCPUs (Intel Xeon).", "r²SCAN+rVV10 search for a lower electronic state in our DFT code, 2 runs (108 atoms): 31 to 64 s each on one H100.", "screened hybrid single point in our DFT code (108 atoms): 43 s on one H200.", "screened hybrid single point with a search for a lower electronic state in our DFT code, 4 runs (108 atoms): 76 to 206 s each on one H100.", "rev-vdW-DF2 single point in our DFT code (108 atoms): 26 s on 16 vCPUs (AMD EPYC).", "rev-vdW-DF2 relaxation with a search for a lower electronic state in our DFT code, 4 runs (108 atoms): 79 to 509 s each on 16 vCPUs (AMD EPYC, Intel Xeon).", "r²SCAN+rVV10 spin–orbit single point in our DFT code (108 atoms): 17 s on one H100.", "r²SCAN+rVV10 spin–orbit single point with a search for a lower electronic state in our DFT code, 4 runs (108 atoms): 31 to 86 s each on one H100.", "r²SCAN+rVV10 single point in our DFT code (243 atoms): 19 s on one H200.", "r²SCAN+rVV10 relaxation in our DFT code, 4 runs (243 atoms): 27 to 74 s each on one H100.", "r²SCAN+rVV10 search for a lower electronic state in our DFT code, 2 runs (108 atoms): 1,031 to 1,222 s each on 16 vCPUs (Intel Xeon)."]}